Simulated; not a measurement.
{"formula": "Sr3CaO4", "space_group": "Pm-3m", "property": "Seebeck coefficient against doping and temperature", "of": {"carriers": "electrons"}, "method": {"name": "Boltzmann equation at a constant relaxation time, on r²SCAN's bands with spin–orbit coupling", "program": "The DFT code and BoltzTraP2 26.3.1", "known_error": "In our only tests with gaps over 1 eV in r²SCAN, on three oxides and TiCoSb, whose gaps reach 2.2 eV, it fell short of all 14 measured coefficients, typically by a third."}, "notes": ["BoltzTraP2 interpolated the bands from 97 k-points that symmetry leaves distinct, and misses further points near the edges by about 1 meV.", "Each mass is that of one parabolic band with as many electrons and the same conductivity or Seebeck coefficient.", "While one sign of carrier conducts, the coefficient depends on how the relaxation time changes with energy, and not on its length. The second set of values has scattering in proportion to the density of states, which in doped crystals missed measurements by more, nearly always falling short, and sometimes had the wrong sign.", "The highest power factor is sought among the dopings of 10¹⁷ to 10²¹ per cm³ that give the coefficient the carriers' own sign, and leave the Fermi level within 0.5 eV of the gap.", "Doping only moves the Fermi level in the static crystal's bands, which is crude at 10²¹ per cm³. Phonon drag and polarons are left out, and whether the crystal can be so doped or so heated isn't calculated.", "The remaining notes are on the crystal's structure and ground state.", "The gap in r²SCAN is typically 20 to 30% too narrow, by our tests."], "caution": "The crystal's structure or ground state is in some doubt; see the notes after the results.", "structure": {"cell": {"a": 5.082}, "sites": [["Sr", "3c", 0, 0.5, 0.5], ["Ca", "1a", 0, 0, 0], ["O", "1b", 0.5, 0.5, 0.5], ["O", "3d", 0.5, 0, 0]], "relaxed_in": "r²SCAN", "starting_structure": "a calculated one from the Materials Project"}, "values": {"net_doping_per_cm3": [1e+18, 1e+19, 1e+20, 1e+21], "seebeck_coefficient_microvolt_per_K": {"300 K": [-525, -328, -147, -37], "600 K": [-614, -416, -224, -74], "900 K": [-666, -468, -273, -105]}, "seebeck_coefficient_with_scattering_by_density_of_states_microvolt_per_K": {"300 K": [-473, -280, -112, -23], "600 K": [-567, -370, -183, -49], "900 K": [-619, -422, -229, -73]}, "conductivity_over_relaxation_time_1e18_per_ohm_m_s": {"300 K": [0.05, 0.51, 5.1, 49], "600 K": [0.051, 0.51, 5.1, 49], "900 K": [0.05, 0.5, 5.0, 49]}, "fermi_level_above_the_conduction_band_bottom_eV": {"300 K": [-0.09, -0.03, 0.05, 0.28], "600 K": [-0.24, -0.12, 0.02, 0.28], "900 K": [-0.4, -0.22, -0.03, 0.27]}, "conductivity_mass_in_electron_masses": {"300 K": [0.56, 0.56, 0.56, 0.57], "600 K": [0.56, 0.56, 0.56, 0.58], "900 K": [0.56, 0.56, 0.56, 0.58]}, "seebeck_mass_in_electron_masses": {"300 K": [1.3, 1.3, 1.3, 1.3], "600 K": [1.3, 1.3, 1.3, 1.3], "900 K": [1.3, 1.3, 1.3, 1.3]}, "highest_power_factor_over_relaxation_time_1e10_W_per_m_K2_s": {"300 K": 11, "600 K": 30, "900 K": 55}, "doping_at_that_power_factor_per_cm3": {"300 K": 1e+20, "600 K": 3e+20, "900 K": 6e+20}, "seebeck_coefficient_at_that_power_factor_microvolt_per_K": {"300 K": -132, "600 K": -133, "900 K": -133}, "gap_of_these_bands_eV": 3.8}, "ground_state": {"method": "r²SCAN", "program": "dft", "energy_above_hull_meV_per_atom": 37, "magnetic_order": "none"}, "notes_on_the_results": {"notes": ["The bands have a gap of 3.80 eV, against a gap of 3.82 eV without spin–orbit coupling.", "Within 0.3 eV of their bottom, the conduction bands have minima at Γ (one valley, shared by 3 bands).", "The remaining notes are on the crystal's structure and ground state.", "Another structure of this formula, one from Alexandria in space group Cmmm, lies 11 meV per atom below the crystal."]}, "run_times": {"this_property": ["r²SCAN+SOC single point with band energies, 2 runs (8 atoms, 5×5×5 k-mesh): 13 s (bands at 28 k-points) and 13 s (bands at 76 k-points) on 16 vCPUs (AMD EPYC).", "r²SCAN+SOC single point with band energies (8 atoms, 5×5×5 k-mesh, bands at 17 k-points): 12 s on 4 vCPUs (AMD EPYC).", "BoltzTraP2, band interpolation and Boltzmann transport (8 atoms, 16 bands, 97 irreducible k-points): 7 s on 4 vCPUs (AMD EPYC).", "BoltzTraP2, band interpolation and search for valleys (8 atoms, 16 bands, 97 irreducible k-points): 3 s on 4 vCPUs (AMD EPYC).", "Together these used 8.4 vCPU-minutes."]}}